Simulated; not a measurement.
{"formula": "Fe3Nb(PO4)6", "space_group": "R3", "property": "band gap", "method": {"name": "HSE06, without phonons or spin–orbit coupling", "program": "dft", "known_error": "In our tests HSE06 and r²SCAN disagreed on which magnets are half-metals, as on Co₂MnSi and Co₂FeSi, and we have no test of one spin's gap against measurement."}, "notes": ["HSE06 exaggerates a metal's splitting of the spins, and can make a half-metal of one that really has no such gap, or no moments.", "The calculation keeps the crystal's symmetry, so it could miss a gap that needs orbitals or charges to order, or atoms to pair.", "The remaining notes are on the crystal's structure and ground state.", "r²SCAN+U can choose the wrong magnetic order, or give one to a crystal that really has none."], "caution": "The crystal's structure or ground state is in some doubt; see the notes after the results.", "values": {"band_gap_eV": 0.0, "gap_of_one_spin_eV": 3.99, "sizes_of_the_largest_moments_within_atomic_spheres_μB": {"Fe": 4.1, "O": 0.29}}, "structure": {"cell": {"a": 8.518, "c": 22.05}, "sites": [["Fe", "3a", 0, 0, 0], ["Fe", "3a", 0, 0, 0.219], ["Fe", "3a", 0, 0, 0.5065], ["Nb", "3a", 0, 0, 0.7214], ["P", "9b", 0.0087, 0.7197, 0.1114], ["P", "9b", 0.0502, 0.3835, 0.2758], ["O", "9b", -0.0126, 0.8033, 0.7702], ["O", "9b", 0.0139, 0.8201, 0.0536], ["O", "9b", 0.07, 0.2159, 0.5567], ["O", "9b", 0.0822, 0.2254, 0.2659], ["O", "9b", 0.1362, 0.4854, 0.6144], ["O", "9b", 0.1474, 0.4814, 0.3347], ["O", "9b", 0.1774, 0.7197, 0.8309], ["O", "9b", 0.1949, 0.742, 0.1215]], "relaxed_in": "r²SCAN+U (U = 2.5 eV on Fe)", "starting_structure": "a calculated one from the Alexandria database"}, "ground_state": {"method": "r²SCAN+U", "program": "dft", "energy_above_hull_meV_per_atom": 119, "band_gap_eV": 0.0, "magnetic_order": "ferrimagnetic"}, "notes_on_the_results": {"notes": ["It is a half-metal in HSE06: the majority spin has a gap of 3.99 eV, with the Fermi level about 0.8 eV above the gap's lower edge.", "In r²SCAN+U it is a half-metal too.", "The remaining notes are on the crystal's structure and ground state.", "The Fe ions lie on a symmetry axis and, by a rough count from the net moment, may have their d level partly filled. Uniform strains that split it led to no clearly lower state, but no run started from a Jahn–Teller distortion that alternates from ion to ion. So r²SCAN+U could have missed a gap that needs such a distortion, or an order of the orbitals or charges.", "The ground state's Fermi level lies about 0.5 eV below a gap of about 2.1 eV, with 4 holes between them for every 34 atoms.", "The crystal comes out as a metal with its U, which suits insulators: a U favours moments, and an order of charges or orbitals that would open a gap can be missed."]}, "run_times": {"this_property": ["HSE06 single point with band energies, 2 runs (34 atoms, 50 k-points, bands at 7 k-points, spin-polarised): 17 to 23 min each on 32 vCPUs (AMD EPYC).", "PBEsol+U single point, 2 runs (34 atoms, 9 k-points, spin-polarised): 19 s each on 4 vCPUs (AMD EPYC).", "PBEsol+U search for the lowest filling of the orbitals (34 atoms, 9 k-points, spin-polarised, light settings): 46 s on 4 vCPUs (AMD EPYC).", "Together these used 21 vCPU-hours."]}}